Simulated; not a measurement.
{"title": "PH₂C(CH₃)₃(g) → PHC(CH₃)₃* + H*, at two bonded surface atoms (bare In and bare Sb) on InSb(110)", "sort": "dissociative adsorption", "process": "epitaxy on InSb from the vapour, or its doping, pretreatment or contamination", "equation": "PH₂C(CH₃)₃(g) → PHC(CH₃)₃* + H*", "surface": "InSb(110): unreconstructed, and the face of cleavage rather than the usual one of growth. It is clean. The site is two bonded surface atoms (In and Sb), which are bare. In the equation, * marks a group on the surface.", "molecules": ["tert-butylphosphine"], "series": [{"series": "dissociative adsorption, as the crystal changes (reaction: PH₂C(CH₃)₃(g) → PHC(CH₃)₃* + H*; face: (110); cover of the other sites: none; site: two bonded surface atoms)", "what_changes": "the crystal", "here": "InSb, at two bonded surface atoms (bare In and bare Sb)"}, {"series": "dissociative adsorption, as the reaction changes (crystal: InSb; face: (110); cover of the other sites: none; at two bonded surface atoms (bare In and bare Sb))", "what_changes": "the reaction", "here": "PH₂C(CH₃)₃(g) → PHC(CH₃)₃* + H*"}], "method": {"slab": "The slab has 5 atomic layers, and was built at the bulk's r²SCAN+rVV10 lattice constants. Its lowest layer is held, as is the underside's ending of H. The top's reconstruction and cover were chosen, and weren't tested against others. For this record DFT relaxed all but the 24 held atoms of the slab's 72 (In₃₀Sb₃₀H₁₂), in a periodic cell of 13.83 by 13.04 Å at 90° (1.80 nm²) that is 30 Å high.", "dft": "Plane-wave PAW DFT in our DFT code, with a cutoff of 510 eV (around which the plane waves fade out), a 2×2 mesh of k-points shifted from Γ by 0.5 and 0.5 of a step, Gaussian smearing of 0.02 eV and a dipole correction. Each gas is one molecule in a box, at the same cutoff. Structures were converged on r²SCAN+rVV10's own forces, to 0.03 eV/Å unless a doubt says otherwise, by our optimiser, in which a learned potential only chooses the next point. Each energy is then a single point with a search for lower electronic states, magnetic ones included. The values in HSE06-D3(BJ), rev-vdW-DF2, RPBE and ωB97M-V are such single points on r²SCAN+rVV10's structures, and not those methods' own minima or saddles. RPBE has no dispersion term, so can put a state that dispersion binds, as it does a large adsorbed molecule, far too high.", "search": "Paths were searched with the potential PET-MAD (PET-MAD-S 1.6, learned from r²SCAN without spin), with D3(BJ) added. From 2 choices of reacting atoms it relaxed 112 poses with the bonds half made, tried to climb from 16 of them to saddles, and drove the bonds from 10 other starts, and found 10 paths, repeats included. The choices were of these sorts: PHC(CH₃)₃ goes to the In atom and H to the Sb atom; PHC(CH₃)₃ goes to the Sb atom and H to the In atom. 3 of the lowest paths were then tried in DFT. The record gives one that runs downhill from the gas if there is one, and otherwise the lowest, preferring those without side reactions. Each saddle has a negative curvature in DFT, and was followed down on both sides. A lower path, or another reaction altogether, may exist. Any barrier between the gas and the path's start wasn't searched for in DFT.", "zero_point_terms": "They are harmonic, from the vibrations of 10 atoms at and around the reacting bonds, with all the others held. Each is for r²SCAN+rVV10's own states, and needn't suit a method whose value is between others. None is given for a value whose free molecule isn't wholly among those atoms.", "warnings": "The optimiser's points go through the program's interface for dynamics, which can warn of a trajectory's energy whenever the search jumps to an unrelated structure. A real change of electronic state at a given structure shows against its single point, and is then listed as a doubt."}, "known_errors": ["This sort of step missed our check against measurements. Against 3 measured activation energies of hydrides' and HCl's sticking on Si(001) and Ge(001), with zero-point terms added and the lowest of our mechanisms for each, r²SCAN+rVV10 was off by 0.33 eV on average (98% of their mean size), and too low in each. On the same structures the error was 0.26 eV (77%) in HSE06-D3(BJ), 0.21 eV (62%) in rev-vdW-DF2, 0.19 eV (57%) in RPBE. An apparent activation energy of sticking is only a rough measure of the saddle's energy from the gas.", "In 94 random steps of this kind, a second search with two to four times the tries found a path more than 0.1 eV lower, or one with no barrier, in 6, where barriers averaged 1.0 eV. Six slower ones hadn't ended, and neither search can find a mechanism that wasn't among its routes.", "On our structures, mostly of non-metals, VASP's single points repeated 133 of r²SCAN+rVV10's barriers to 0.008 eV on average (1% of their mean size), and 159 reaction energies to 0.012 eV (1%). A finer k-mesh moved such values by under 0.01 eV on average (under 1%), and by 0.17 eV at most.", "Energies are electronic ones, extrapolated to no smearing, with no zero-point, thermal or entropy terms and no spin–orbit coupling. They hold for this slab and coverage, and the slab's size wasn't varied for this case."], "reacting_bonds": {"site_and_mechanism": "PHC(CH₃)₃ goes to the In atom and H to the Sb atom", "bonds_to_form": ["P73–In8", "H87–Sb4"], "bonds_to_break": ["P73–H87"]}, "outcome": "One saddle was found on the path.", "values": [{"quantity": "barrier", "definition": "The energy of the saddle less that of the adsorbed complex. The path itself starts 0.14 eV above the latter, and no barrier between those two was calculated.", "eV": {"r²SCAN+rVV10": 1.61, "HSE06-D3(BJ)": 1.68, "rev-vdW-DF2": 1.54, "RPBE": 1.54, "ωB97M-V": 1.88}, "agreement": "The slab's 4 methods with dispersion span 0.34 eV, or 21% of r²SCAN+rVV10's value.", "zero_point_term_to_add_eV": {"r²SCAN+rVV10": -0.13}}, {"quantity": "saddle's energy from the gas", "definition": "The energy of the saddle less that of the reactants apart. It's negative where the saddle lies below the gas's level.", "eV": {"r²SCAN+rVV10": 0.56, "HSE06-D3(BJ)": 0.41, "rev-vdW-DF2": 0.67, "RPBE": 1.35, "ωB97M-V": 0.79}, "agreement": "The slab's 4 methods with dispersion agree on the sign, and span 0.38 eV, or 68% of r²SCAN+rVV10's value. RPBE, without dispersion, has the same sign as r²SCAN+rVV10."}, {"quantity": "reverse barrier", "definition": "The energy of the saddle less that of the path's end.", "eV": {"r²SCAN+rVV10": 0.85, "HSE06-D3(BJ)": 0.93, "rev-vdW-DF2": 0.87, "RPBE": 0.86, "ωB97M-V": 1.18}, "agreement": "The slab's 4 methods with dispersion span 0.33 eV, or 39% of r²SCAN+rVV10's value.", "zero_point_term_to_add_eV": {"r²SCAN+rVV10": -0.05}}, {"quantity": "adsorption energy", "definition": "The energy of the adsorbed complex less that of the reactants apart. It's negative where the gas binds, before it reacts. Only places near the reacting sites were searched.", "eV": {"r²SCAN+rVV10": -1.05, "HSE06-D3(BJ)": -1.26, "rev-vdW-DF2": -0.87, "RPBE": -0.19, "ωB97M-V": -1.1}, "agreement": "The slab's 4 methods with dispersion agree on the sign, and span 0.39 eV, or 37% of r²SCAN+rVV10's value. RPBE, without dispersion, has the same sign as r²SCAN+rVV10."}, {"quantity": "reaction energy", "definition": "The energy of the path's end less that of the reactants apart. It's negative where the step releases energy. The product is the minimum in which this path ends, and may not be the lowest.", "eV": {"r²SCAN+rVV10": -0.29, "HSE06-D3(BJ)": -0.52, "rev-vdW-DF2": -0.2, "RPBE": 0.49, "ωB97M-V": -0.39}, "agreement": "The slab's 4 methods with dispersion agree on the sign, and span 0.32 eV, or 110% of r²SCAN+rVV10's value. RPBE, without dispersion, has the opposite sign to r²SCAN+rVV10."}, {"quantity": "reaction energy to the lowest product found", "definition": "The same equation's energy, to the lowest product of a separate search over sites and conformers, which a learned potential proposed and DFT relaxed. No path to that product was calculated. This case's series take this value. Its route or site, before it relaxed: PHC(CH₃)₃ goes to the Sb atom and H to the In atom. In it Sb4 is bonded to P73, In7, In16 and In8; In8 is bonded to H87, Sb5, Sb20 and Sb4; P73 is bonded to H88, C74 and Sb4; H87 is bonded to In8.", "eV": {"r²SCAN+rVV10": -0.36, "HSE06-D3(BJ)": -0.57, "rev-vdW-DF2": -0.25, "RPBE": 0.48, "ωB97M-V": -0.45}, "agreement": "The slab's 4 methods with dispersion agree on the sign, and span 0.32 eV, or 89% of r²SCAN+rVV10's value. RPBE, without dispersion, has the opposite sign to r²SCAN+rVV10."}], "rate_constants": {"about": "log₁₀ of rates in s⁻¹ over one saddle at one site, by harmonic transition-state theory. Each takes its method's energies, and r²SCAN+rVV10's quantum vibrations of the atoms that the zero-point terms cover, with those under 50 cm⁻¹ raised to that. The spread is that of the methods with dispersion. It isn't the whole error, since tunnelling, other paths, anharmonic motion and the other atoms' entropy are left out. None is given where a barrier is too low for the theory, or from a molecule that the method binds by under 3kT. They haven't been checked against measurements, and aren't rates of growth or etching.", "tables": [{"of": "From the adsorbed complex over the saddle. The molecule can desorb instead, so this doesn't rank gases by how readily they react.", "rates": [{"celsius": 300, "log10_per_second": {"r²SCAN+rVV10": -0.3, "HSE06-D3(BJ)": -0.9, "rev-vdW-DF2": 0.2, "RPBE": 0.3, "ωB97M-V": -2.8}, "spread_in_decades": 3.0}, {"celsius": 400, "log10_per_second": {"r²SCAN+rVV10": 1.6, "HSE06-D3(BJ)": 1.1, "rev-vdW-DF2": 2.1, "RPBE": null, "ωB97M-V": -0.4}, "spread_in_decades": 2.5}, {"celsius": 500, "log10_per_second": {"r²SCAN+rVV10": 3.1, "HSE06-D3(BJ)": 2.7, "rev-vdW-DF2": 3.5, "RPBE": null, "ωB97M-V": 1.3}, "spread_in_decades": 2.2}]}, {"of": "Backwards from the path's end over the saddle.", "rates": [{"celsius": 300, "log10_per_second": {"r²SCAN+rVV10": 5.5, "HSE06-D3(BJ)": 4.8, "rev-vdW-DF2": 5.4, "RPBE": 5.4, "ωB97M-V": 2.6}, "spread_in_decades": 2.9}, {"celsius": 400, "log10_per_second": {"r²SCAN+rVV10": 6.6, "HSE06-D3(BJ)": 5.9, "rev-vdW-DF2": 6.4, "RPBE": 6.5, "ωB97M-V": 4.1}, "spread_in_decades": 2.5}, {"celsius": 500, "log10_per_second": {"r²SCAN+rVV10": 7.3, "HSE06-D3(BJ)": 6.8, "rev-vdW-DF2": 7.3, "RPBE": 7.3, "ωB97M-V": 5.2}, "spread_in_decades": 2.1}]}]}, "states": {"about": "All of these are r²SCAN+rVV10's, unless a key names another method. An atom's number is its place in the cell, and a bonded neighbour is any atom within about 1.3 times the sum of the covalent radii, which at a saddle can be a mere contact. Energies count from the surface before the step, with any arriving gas far away. An imaginary wavenumber is from DFT's curvature along a direction that the optimiser's model gave, so its size is a lower limit. Stiff vibrations are the harmonic ones above 1300 cm⁻¹, of the atoms around the reacting bonds alone. A slab's gap and edges are those of the whole thin slab at its k-points, surface states and underside included, so they aren't the material's own. Those points omit Γ, so they can overstate even the slab's gap, and serve only to compare states. Where a molecule has no bound empty level, its LUMO is a state of its box. The dipole is the whole cell's, and is positive where its positive end is on top.", "in_order": [{"state": "the surface before the step", "is": "a minimum", "bonded_neighbours_Å": {"Sb4": "In7 2.81, In8 2.81, In16 2.84", "In8": "Sb20 2.80, Sb5 2.81, Sb4 2.81"}, "bader_charges_e": {"Sb4": -0.42, "In8": 0.47}, "gap_eV": {"r²SCAN+rVV10": 1.45, "HSE06-D3(BJ)": 1.76}, "band_edges_from_the_vacuum_eV": {"r²SCAN+rVV10": {"highest_filled": -5.04, "lowest_empty": -3.59}, "HSE06-D3(BJ)": {"highest_filled": -5.16, "lowest_empty": -3.4}}, "dipole_e_Å": 0.25}, {"state": "the arriving gas", "is": "a molecule of PC₄H₁₁", "lengths_Å": {"P73–H87": 1.42}, "stiff_vibrations_per_cm": [2367, 2375], "bonded_neighbours_Å": {"P73": "H88 1.42, H87 1.42, C74 1.88", "H87": "P73 1.42"}, "bader_charges_e": {"P73": 1.44, "H87": -0.53}, "homo_lumo_gap_eV": {"r²SCAN+rVV10": 5.8, "HSE06-D3(BJ)": 6.06}}, {"state": "the adsorbed complex", "is": "a minimum off the path, the lowest that was found with the gas whole, which may lie at another site", "energy_eV": -1.05, "lengths_Å": {"P73–H87": 1.41, "P73–In8": 2.7, "H87–Sb10": 3.07}, "stiff_vibrations_per_cm": [2389, 2431], "bonded_neighbours_Å": {"In8": "P73 2.70, Sb20 2.82, Sb4 2.84, Sb5 2.84", "Sb10": "In1 2.81, In2 2.81, In22 2.85", "P73": "H88 1.41, H87 1.41, C74 1.86, In8 2.70", "H87": "P73 1.41"}, "bader_charges_e": {"In8": 0.54, "Sb10": -0.48, "P73": 1.48, "H87": -0.5, "sum over the atoms from the gas": 0.13}, "gap_eV": {"r²SCAN+rVV10": 1.46, "HSE06-D3(BJ)": 1.77}, "dipole_e_Å": 0.86}, {"state": "the path's start", "is": "a minimum", "energy_eV": -0.91, "lengths_Å": {"P73–In8": 2.73, "H87–Sb4": 3.5, "P73–H87": 1.41}}, {"state": "the saddle", "is": "a saddle", "energy_eV": 0.56, "lengths_Å": {"P73–In8": 2.57, "H87–Sb4": 1.87, "P73–H87": 1.95}, "angles_deg": {"H87–P73–In8": 81, "P73–H87–Sb4": 120}, "imaginary_wavenumber_per_cm": 618, "stiff_vibrations_per_cm": [2376], "bonded_neighbours_Å": {"Sb4": "H87 1.87, In7 2.80, In16 2.82, In8 2.87", "In8": "P73 2.57, Sb20 2.79, Sb5 2.83, Sb4 2.87", "P73": "H88 1.42, C74 1.89, In8 2.57", "H87": "Sb4 1.87"}, "bader_charges_e": {"Sb4": -0.35, "In8": 0.57, "P73": 0.67, "H87": -0.1, "sum over the atoms from the gas": -0.28}, "gap_eV": {"r²SCAN+rVV10": 1.45, "HSE06-D3(BJ)": 1.77}, "dipole_e_Å": 0.48}, {"state": "the path's end", "is": "a minimum", "energy_eV": -0.29, "lengths_Å": {"P73–In8": 2.54, "H87–Sb4": 1.71, "P73–H87": 4.78}, "stiff_vibrations_per_cm": [1926, 2324], "bonded_neighbours_Å": {"Sb4": "H87 1.71, In7 2.82, In16 2.84, In8 2.97", "In8": "P73 2.54, Sb5 2.83, Sb20 2.85, Sb4 2.97", "P73": "H88 1.43, C74 1.89, In8 2.54", "H87": "Sb4 1.71"}, "bader_charges_e": {"Sb4": -0.08, "In8": 0.61, "P73": 0.62, "H87": -0.29, "sum over the atoms from the gas": -0.57}, "gap_eV": {"r²SCAN+rVV10": 1.47, "HSE06-D3(BJ)": 1.79}, "dipole_e_Å": 0.37}]}, "structures": {"about": "Positions in Å of the reacting groups and the atoms that hold them, with the vacuum along +z. The slab is periodic in its plane, so two bonded atoms may be printed a cell apart. The minima and saddles are r²SCAN+rVV10's.", "the path's start": "Sb4 2.29 4.50 16.89; Sb5 6.89 4.54 16.94; In7 -0.01 5.90 16.10; In8 4.59 6.07 16.33; In16 2.30 3.20 14.39; Sb20 4.61 8.05 14.34; P73 4.22 7.07 18.85; C74 5.25 8.09 20.02; C75 6.72 7.90 19.64; H76 7.35 8.46 20.33; H77 7.02 6.85 19.69; H78 6.91 8.26 18.63; C79 4.83 9.55 19.86; H80 5.48 10.18 20.47; H81 4.92 9.88 18.82; H82 3.80 9.71 20.18; C83 5.00 7.62 21.46; H84 5.58 8.26 22.14; H85 3.95 7.71 21.74; H86 5.32 6.59 21.61; H87 4.16 5.83 19.53; H88 2.90 7.50 19.13", "the saddle": "Sb4 2.33 4.79 16.47; Sb5 6.89 4.56 16.94; In7 -0.14 6.01 16.05; In8 4.74 6.36 16.50; In16 2.32 2.97 14.31; Sb20 4.65 8.10 14.33; P73 3.77 6.59 18.87; C74 4.66 7.60 20.19; C75 6.11 7.13 20.23; H76 6.65 7.64 21.04; H77 6.19 6.05 20.41; H78 6.63 7.35 19.29; C79 4.60 9.09 19.84; H80 5.15 9.67 20.59; H81 5.05 9.29 18.87; H82 3.57 9.45 19.82; C83 3.98 7.34 21.54; H84 4.49 7.92 22.32; H85 2.93 7.65 21.52; H86 4.02 6.29 21.81; H87 2.76 5.03 18.28; H88 2.65 7.44 18.62", "the path's end": "Sb4 2.41 4.94 16.45; Sb5 6.94 4.48 16.96; In7 -0.18 6.01 16.09; In8 4.93 6.46 16.78; In16 2.32 3.13 14.27; Sb20 4.63 7.98 14.39; P73 4.30 7.99 18.71; C74 5.57 7.65 20.07; C75 7.02 7.71 19.60; H76 7.70 7.57 20.45; H77 7.23 6.93 18.87; H78 7.25 8.68 19.14; C79 5.35 8.74 21.13; H80 6.02 8.57 21.98; H81 5.55 9.73 20.73; H82 4.32 8.72 21.51; C83 5.27 6.28 20.67; H84 5.92 6.09 21.53; H85 4.23 6.21 21.00; H86 5.44 5.48 19.94; H87 2.15 3.83 17.72; H88 4.96 9.11 18.13"}, "run_times": ["relaxations with the learned potential PET-MAD and D3(BJ) (72 atoms): 26 s on 8 vCPUs (AMD EPYC).", "search for the step's paths with the learned potential PET-MAD and D3(BJ) (88 atoms): 2,027 s on 16 vCPUs (AMD EPYC).", "r²SCAN+rVV10 relaxation in our DFT code, with the learned potential PET-MAD choosing the steps, 7 runs (72 to 88 atoms): 70 to 559 s each on 16 vCPUs (AMD EPYC, Intel Xeon).", "r²SCAN+rVV10 single point in our DFT code, with a search for lower electronic states, 10 runs (72 to 88 atoms): 169 to 564 s each on 16 vCPUs (AMD EPYC, AMD EPYC 9755, Intel Xeon).", "r²SCAN+rVV10 relaxation of a molecule in our DFT code, with the learned potential PET-MAD choosing the steps (16 atoms): 19 s on 8 vCPUs (AMD EPYC).", "r²SCAN+rVV10 single point of a molecule in our DFT code, with a search for lower electronic states (16 atoms): 26 s on 8 vCPUs (AMD EPYC).", "r²SCAN+rVV10 search for saddles and their ends in our DFT code, with the learned potential PET-MAD choosing the steps (88 atoms): 1,927 s on 16 vCPUs (AMD EPYC).", "search for the lowest product with the learned potential PET-MAD and D3(BJ) (88 atoms): 235 s on 16 vCPUs (Intel Xeon).", "rev-vdW-DF2 single point in our DFT code, with a search for lower electronic states, 2 runs (72 to 88 atoms): 136 to 242 s each on 16 vCPUs (AMD EPYC, Intel Xeon 6975P-C).", "RPBE single point in our DFT code, with a search for lower electronic states, 2 runs (72 to 88 atoms): 87 to 123 s each on 16 vCPUs (AMD EPYC).", "HSE06-D3(BJ) single point in our DFT code, with a search for lower electronic states, 2 runs (72 to 88 atoms): 31 to 42 s each on one H100.", "ωB97M-V single point in our DFT code, with a search for lower electronic states, 2 runs (72 to 88 atoms): 106 to 113 s each on one H100.", "rev-vdW-DF2 single point of a molecule in our DFT code, with a search for lower electronic states (16 atoms): 16 s on 8 vCPUs (AMD EPYC).", "RPBE single point of a molecule in our DFT code, with a search for lower electronic states (16 atoms): 11 s on 8 vCPUs (AMD EPYC).", "HSE06-D3(BJ) single point of a molecule in our DFT code, with a search for lower electronic states (16 atoms): 23 s on 8 vCPUs (AMD EPYC).", "ωB97M-V single point of a molecule in our DFT code, with a search for lower electronic states (16 atoms): 53 s on 8 vCPUs (AMD EPYC).", "rev-vdW-DF2 single points on 3 structures in our DFT code, with a search for lower electronic states (88 atoms): 508 s on 16 vCPUs (Intel Xeon).", "RPBE single points on 3 structures in our DFT code, with a search for lower electronic states (88 atoms): 293 s on 16 vCPUs (AMD EPYC).", "HSE06-D3(BJ) single points on 3 structures in our DFT code, with a search for lower electronic states (88 atoms): 90 s on one H100.", "ωB97M-V single points on 3 structures in our DFT code, with a search for lower electronic states (88 atoms): 336 s on one H100.", "r²SCAN+rVV10 force constants by finite differences in our DFT code, 4 runs (72 to 88 atoms): 826 to 2,918 s each on 16 vCPUs (AMD EPYC, Intel Xeon).", "r²SCAN+rVV10 force constants by finite differences in our DFT code (16 atoms): 73 s on 8 vCPUs (AMD EPYC)."]}